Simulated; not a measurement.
{"formula": "Na3US4", "space_group": "Cmmm", "property": "orbital make-up of the electronic states", "method": {"name": "r²SCAN, with Löwdin's projections of the states", "program": "our DFT code", "known_error": "In our tests on 61 crystals, our DFT code and VASP agreed within 0.05 eV on a centre and 1 point on a share nine times in ten, but another choice of orbitals often changes a share by 10 to 60% of itself, and typically moves a centre by 0.1 eV, or by 0.3 for an early metal's d and 0.7 for a metal's p."}, "notes": ["Our DFT code projects the states on free atoms' orbitals, made orthogonal by Löwdin's method, and our own script averages over energy, so counts and shares are approximate.", "A shell's centre is the mean energy of the middle 80% of its filled states, over all its element's atoms, and its marks are the means around their 10% and 90% points. Its count includes its share of the bonds, so a formally empty shell has one too.", "Energies are from the valence-band top, and states are counted down to −12 eV, or −17 for U 6d and S 3p. A shell may have gaps between its marks, so its centre is a mean and needn't be a level. Weight in a distant band can pull a mark far out, and the centre too.", "In reality the 5f states of U are much changed by spin–orbit coupling and by correlation, which are left out, so their figures are only a rough guide.", "The shares of the highest filled and the lowest empty state are means over any states that are degenerate with them. Those within 0.3 eV can differ, since a flatter band nearby can outweigh that state.", "The rest of the states lies in shells that aren't named, such as most elements' outer s, or in no orbital, as between the atoms. Most metals' empty p shells aren't projected on, so their neighbours' counts and shares take in part of that weight.", "The d shell of U is wide enough to take in part of the neighbours' states, so its weight in the filled states can be too high.", "The remaining notes are on the crystal's structure and ground state.", "A partly filled 5f shell has several states in r²SCAN, and a calculation can end in one that is up to 0.1 eV per atom above the lowest, with another gap and another ranking of the magnetic orders.", "The ground state's moments on uranium are the spins alone, without the orbital moments that spin–orbit coupling brings. The real moments on uranium, and their order, may be quite different, or they may vanish.", "r²SCAN puts the filled 5f levels of uranium too high and the empty ones too low, so the real gap may be much wider than r²SCAN's.", "With spin–orbit coupling a gap in r²SCAN is usually too narrow, so it needn't be nearer the real one than the gap without.", "r²SCAN can choose the wrong magnetic order, or give one to a crystal that really has none."], "caution": "The crystal's structure or ground state is in some doubt; see the notes after the results.", "structure": {"cell": {"a": 8.026, "b": 11.157, "c": 4.047}, "sites": [["Na", "2a", 0, 0, 0], ["Na", "4f", 0.25, 0.25, 0.5], ["U", "2b", 0.5, 0, 0], ["S", "4h", 0.2749, 0, 0.5], ["S", "4i", 0, 0.2735, 0]], "relaxed_in": "r²SCAN", "starting_structure": "a calculated one, made by putting other elements into a structure from the Materials Project or the Crystallography Open Database and relaxing it with the learned potential PET-OMat"}, "values": {"filled_shells": {"U 6d": {"electrons_per_atom": 2.6, "centre_eV": null, "lower_mark_eV": null, "upper_mark_eV": -1.5}, "U 5f": {"electrons_per_atom": 2.8, "centre_eV": -0.79, "lower_mark_eV": -2.0, "upper_mark_eV": 0.0}, "S 3p": {"electrons_per_atom": 4.7, "centre_eV": -1.72, "lower_mark_eV": -3.0, "upper_mark_eV": -0.6}}, "shares_within_0.3_eV_of_the_valence_band_top_percent": {"U 5f": 94, "S 3p": 6}, "shares_within_0.3_eV_of_the_conduction_band_bottom_percent": {"U 5f": 87, "S 3p": 8, "U 6d": 3, "the rest": 3}, "shares_of_the_highest_filled_state_percent": {"U 5f": 98, "S 3p": 1}, "shares_of_the_lowest_empty_state_percent": {"U 5f": 81, "U 6d": 9, "S 3p": 7, "the rest": 3}}, "ground_state": {"method": "r²SCAN", "program": "our DFT code", "energy_above_hull_meV_per_atom": 27, "magnetic_order": "antiferromagnetic"}, "notes_on_the_results": {"notes": ["Part of U 6d lies far down, among the s bands, which pull its lower mark down to −11.7 eV, and can pull its centre too, which comes out at −4.14 eV, so neither is given as a value.", "The remaining notes are on the crystal's structure and ground state.", "The crystal lies 27 meV per atom above another structure of this formula, one from Alexandria in space group P2/c."]}, "run_times": {"this_property": ["Our DFT code, r²SCAN single point with density of states (16 atoms, 48 k-points, 567-point k-mesh for the density of states, spin-polarised): 28 s on 16 vCPUs (AMD EPYC)."]}}